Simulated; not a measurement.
{"material": "amorphous Ge₃₉Te₃₇Se₂₄", "family": "selector and phase-change alloys", "design": {"base": "Ge", "second": "Se", "second_percent": 24, "third": "Te", "third_percent": 37, "fourth": null, "fourth_percent": 0}, "nominal_atomic_percent": {"Ge": 39.0, "Se": 24.0, "Te": 37.0}, "method": "One cell of this glass, which learned potentials quenched from the melt and DFT then relaxed. One cell's values scatter about the glass's. The melts were cooled under a load, which was chosen to bring six trial glasses near their measured densities. So fast a quench leaves more disorder than a real glass has, and the composition may really crystallise or unmix. VASP then calculated the cells in r²SCAN+rVV10 at one k-point, without spin. A cell counts as relaxed if no force is over 0.15 eV/Å. A learned potential proposes how the ions follow a strain or a field, and directions in which it slides are pinned. That can leave one cell's modulus a fifth too high. The moduli are Voigt's averages, an upper bound. Neighbours are counted within 0.4 Å of the sum of their covalent radii but not across four-membered rings, and their means are over the atoms. The mean bond length averages each kind of bond's median. The formation energy is from the elements' crystals and molecules, whose runs had their own cutoff and k-meshes, with no correction. The electrons' responses are plain r²SCAN's. The spectrum is of independent electrons on a finer mesh, with the empty bands raised by HSE06's shift. Tauc's line is fitted where α is 100,000 to 400,000 per cm. The index is at 1550 nm, from that spectrum alone. The index leaves out the defects' absorption, below the Tauc gap or under 0.25 eV in r²SCAN. A nearly gapless cell's index can be a fifth from the others'.", "check_against_measurements": {"summary": "Against measurements on chalcogenide films and glasses, this method's mean error, and its root-mean-square error in a change, were: density 3% low and 4% (32 cases, and 1 with no value); Young's modulus 14% low and 20% (32 cases); index 7% high and 11% (18 cases); dielectric constant κ 4% high and 24% (8 cases, and 2 with no value); Tauc gap 22% low and 29% (27 cases). Over amorphous materials of all sorts, they were 1% high and 2% for 50 bond lengths, and 1% high and 13% for 53 coordination numbers. Between like materials the Tauc gap did no better than predicting no change. There were too few cases to judge dielectric constant κ. No formation energy or thermal conductivity was compared.", "properties": {"density": {"bar": "met", "least_change_taken_as_resolved": "10%"}, "Young's modulus": {"bar": "missed, with an error in a change of 20%, against a bar of 13% and 44% for predicting no change", "least_change_taken_as_resolved": "22%"}, "refractive index": {"bar": "missed, with an error in a change of 11%, against a bar of 3.5% and 22% for predicting no change", "least_change_taken_as_resolved": "13%"}, "mean bond length": {"bar": "missed, with an error in a change of 2.7% among films, against a bar of 2% and 22% for predicting no change", "least_change_taken_as_resolved": "4%"}, "mean coordination number": {"bar": "missed, with an error in a change of 13% (15% among films), against a bar of 10% and 69% for predicting no change", "least_change_taken_as_resolved": "17%"}}, "failed": {"Tauc gap, between like materials": "an error in a change of 29%, against a bar of 9% and 24% for predicting no change"}}, "atoms_in_the_cell": {"Ge": 39, "Se": 24, "Te": 37}, "density_g_per_cm3": 5.086, "youngs_modulus_gpa": 22.311, "mean_coordination": 2.76, "mean_bond_length_angstrom": 2.563, "formation_energy_ev_per_atom": -0.046, "static_dielectric_constant": 19.438, "refractive_index": 3.777, "tauc_gap_ev": 0.496, "bulk_modulus_gpa": 17.792, "shear_modulus_gpa": 8.641, "electronic_dielectric_constant": 12.304, "hse06_gap_between_levels_at_gamma_ev": 1.035, "failures": [], "structure_from_the_learned_potential": {"cubic_cell_side_angstrom": 14.501, "positions_angstrom": {"Ge": [[7.955, 0.503, 13.34], [2.917, 8.716, 10.09], [13.783, 7.719, 10.972], [3.564, 6.245, 12.186], [10.943, 11.127, 14.28], [2.132, 4.939, 0.862], [10.893, 8.804, 3.022], [12.386, 5.024, 13.433], [11.839, 1.28, 7.52], [12.371, 8.23, 6.839], [11.875, 4.404, 9.646], [9.941, 3.228, 1.119], [2.566, 14.224, 11.879], [6.489, 3.449, 12.238], [8.096, 11.76, 11.513], [14.229, 4.484, 1.484], [2.567, 14.259, 1.371], [5.589, 0.839, 7.229], [7.511, 8.897, 9.412], [11.257, 12.631, 1.714], [8.655, 2.152, 5.294], [4.426, 6.113, 2.741], [0.343, 0.391, 5.806], [8.875, 4.069, 11.562], [3.9, 6.247, 5.169], [10.483, 11.819, 5.212], [3.007, 12.833, 6.457], [4.53, 9.27, 6.617], [11.44, 5.305, 4.774], [3.691, 2.32, 4.059], [11.332, 10.898, 9.677], [14.274, 12.281, 0.019], [8.112, 10.909, 2.282], [5.36, 0.107, 11.01], [10.372, 6.384, 9.358], [13.439, 0.613, 11.779], [0.478, 0.028, 8.454], [7.982, 5.156, 3.031], [5.512, 12.31, 0.206]], "Se": [[3.281, 0.758, 6.53], [2.727, 7.195, 1.442], [13.0, 14.076, 0.978], [8.202, 5.593, 9.847], [6.603, 7.004, 2.387], [4.094, 3.89, 1.853], [5.936, 1.704, 13.807], [2.066, 4.578, 13.014], [2.154, 1.018, 13.913], [12.189, 11.24, 3.418], [5.775, 13.594, 8.75], [7.711, 4.398, 5.294], [7.816, 12.718, 14.145], [13.243, 3.005, 14.336], [10.731, 2.678, 10.848], [13.132, 10.187, 14.358], [1.007, 12.58, 5.276], [10.169, 6.061, 2.697], [10.576, 12.144, 12.192], [7.516, 3.414, 1.551], [12.434, 14.384, 5.71], [10.024, 1.31, 14.021], [13.525, 5.16, 11.276], [7.874, 0.324, 11.004]], "Te": [[6.882, 0.275, 5.046], [4.701, 2.991, 10.318], [8.82, 11.248, 8.737], [12.489, 10.769, 7.027], [13.368, 6.795, 0.549], [2.266, 12.528, 9.047], [13.405, 3.678, 3.765], [9.361, 1.987, 7.788], [14.189, 7.078, 8.362], [2.319, 8.221, 5.75], [1.344, 1.357, 3.026], [13.228, 3.536, 7.576], [1.866, 11.751, 1.395], [4.414, 12.062, 12.399], [9.144, 13.666, 2.859], [9.38, 9.231, 0.528], [6.06, 3.311, 7.96], [10.5, 1.706, 3.51], [1.0, 1.791, 10.387], [9.934, 7.317, 7.018], [9.829, 5.577, 13.476], [4.97, 11.515, 5.326], [6.06, 7.152, 6.384], [5.649, 10.096, 1.543], [5.087, 14.212, 1.961], [11.13, 8.337, 10.955], [13.118, 7.462, 4.496], [3.248, 6.172, 9.592], [4.942, 10.104, 9.101], [5.889, 5.744, 13.294], [2.55, 4.151, 5.746], [7.38, 9.207, 12.04], [0.91, 9.922, 8.815], [0.242, 12.653, 11.982], [2.954, 8.727, 12.694], [12.447, 13.997, 9.417], [8.769, 9.648, 4.606]]}}, "structure_relaxed_by_dft": {"cubic_cell_side_angstrom": 14.557, "positions_angstrom": {"Ge": [[7.943, 0.422, 13.375], [3.165, 8.781, 10.266], [13.899, 7.771, 11.102], [3.6, 6.139, 12.31], [10.758, 11.194, 14.242], [2.173, 4.866, 0.864], [11.081, 8.902, 2.857], [12.481, 5.009, 13.485], [11.861, 1.299, 7.585], [12.541, 8.322, 6.918], [11.929, 4.472, 9.755], [10.035, 3.179, 1.153], [2.636, 14.157, 12.054], [6.588, 3.374, 12.25], [7.818, 11.763, 11.408], [14.346, 4.44, 1.511], [2.263, 14.244, 1.464], [5.668, 0.983, 7.034], [7.571, 8.876, 9.24], [11.172, 12.648, 1.652], [8.74, 2.277, 5.28], [4.456, 6.109, 2.779], [0.368, 0.448, 5.949], [8.945, 4.065, 11.634], [3.8, 6.354, 5.169], [10.636, 11.818, 5.242], [3.098, 12.974, 6.543], [4.517, 9.403, 6.627], [11.457, 5.492, 4.762], [3.408, 2.385, 4.083], [11.425, 10.938, 9.832], [14.174, 12.249, 14.495], [8.149, 10.888, 2.377], [5.803, 14.387, 10.706], [10.44, 6.445, 9.482], [13.666, 0.689, 11.9], [0.403, 14.493, 8.559], [8.095, 5.195, 3.052], [5.375, 12.306, 0.374]], "Se": [[3.296, 0.846, 6.695], [2.765, 7.148, 1.399], [12.877, 14.078, 0.784], [8.273, 5.587, 9.896], [6.654, 6.999, 2.431], [4.133, 3.86, 1.888], [5.97, 1.68, 13.835], [2.134, 4.413, 13.084], [1.902, 0.898, 14.034], [12.285, 11.323, 3.336], [6.315, 13.747, 8.359], [8.047, 4.589, 5.384], [7.632, 12.699, 14.171], [13.359, 2.987, 14.387], [10.838, 2.729, 10.961], [12.948, 10.213, 14.198], [1.11, 12.724, 5.333], [10.249, 6.133, 2.622], [10.273, 12.271, 12.189], [7.606, 3.389, 1.646], [12.539, 14.418, 5.829], [9.994, 1.212, 14.157], [13.648, 5.196, 11.347], [8.175, 0.466, 11.03]], "Te": [[6.659, 0.863, 4.639], [4.882, 2.656, 10.321], [8.966, 11.215, 8.741], [12.675, 10.857, 7.099], [13.559, 6.774, 0.511], [2.45, 12.601, 9.157], [13.341, 3.766, 3.775], [9.336, 1.819, 7.769], [14.359, 7.17, 8.455], [2.302, 8.434, 5.592], [1.06, 1.437, 2.982], [13.175, 3.608, 7.624], [1.517, 11.74, 1.581], [4.051, 11.887, 12.802], [9.14, 13.65, 2.951], [9.258, 9.259, 0.477], [6.007, 3.424, 7.922], [10.581, 1.636, 3.565], [1.022, 1.801, 10.331], [10.104, 7.367, 7.118], [9.905, 5.549, 13.566], [5.006, 11.654, 5.299], [5.981, 7.235, 6.435], [5.629, 10.16, 1.831], [4.799, 14.277, 1.987], [11.209, 8.373, 11.119], [13.183, 7.606, 4.497], [3.334, 6.228, 9.712], [5.122, 10.233, 9.14], [5.947, 5.641, 13.341], [2.206, 4.37, 5.55], [7.49, 9.13, 11.898], [1.145, 9.977, 8.959], [0.234, 12.665, 12.001], [3.158, 8.653, 12.903], [12.389, 14.16, 9.575], [8.998, 9.559, 4.593]]}}, "run_times": ["melt and quench on a learned NEP in LAMMPS, and an anneal on PET-MAD-S 1.6, 6 runs (100 atoms): 1,294 to 1,325 s each on 4 vCPUs (AMD EPYC).", "r²SCAN+rVV10 relaxation in VASP, 6 runs (100 atoms): 561 to 1,905 s each on 16 vCPUs (AMD EPYC, Intel Xeon).", "r²SCAN response to a field in VASP, 4 runs (100 atoms): 2,480 to 3,074 s each on 16 vCPUs (AMD EPYC).", "r²SCAN+rVV10 force constants in VASP, 4 runs (100 atoms): 388 to 920 s each on 16 vCPUs (AMD EPYC, Intel Xeon).", "r²SCAN+rVV10 elastic constants in VASP, 6 runs (100 atoms): 631 to 1,219 s each on 16 vCPUs (AMD EPYC, Intel Xeon).", "HSE06 levels in VASP, 4 runs (100 atoms): 217 to 705 s each on 16 vCPUs (AMD EPYC).", "r²SCAN optical spectrum in VASP, 4 runs (100 atoms): 627 to 750 s each on 16 vCPUs (AMD EPYC, Intel Xeon)."]}